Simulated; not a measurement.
{"formula": "Ca2NBr", "space_group": "R-3m", "property": "effective masses", "method": {"name": "r²SCAN without spin–orbit coupling or phonons, as the bare bands' conductivity masses, averaged over each edge's carriers at 300 K", "program": "The DFT code and BoltzTraP2 26.3.1", "known_error": "We have no test on bands as narrow as its holes', whose masses depend strongly on the functional, and whose real carriers often hop as small polarons, while in our tests the electrons' masses of 12 semiconductors were 8% off HSE06's."}, "notes": ["A carrier's mass is the harmonic mean over directions.", "The distance to the next band is the least at one k-point, among the states within 0.1 eV of the edge.", "Coordinates of k are in the reciprocal axes of the conventional cell.", "The remaining notes are on the crystal's structure and ground state.", "The gap in r²SCAN is typically 20 to 30% too narrow, by our tests."], "values": {"electron_mass_mₑ": 0.61, "electron_masses_by_direction_mₑ": {"in the ab plane": 0.59, "along c": 0.65}, "electron_density_of_states_mass_mₑ": 1.5, "effective_density_of_conduction_states_at_300_K_per_cm3": 4.4e+19, "conduction_bottom_at": "zone-boundary point k = (0, 0.5, 1)", "distance_to_the_next_conduction_band_eV": 1.37, "hole_mass_mₑ": 6.1, "hole_masses_by_direction_mₑ": {"in the ab plane": 4.4, "along c": 24}, "hole_density_of_states_mass_mₑ": 21, "effective_density_of_valence_states_at_300_K_per_cm3": 2.4e+21, "valence_top_at": "zone-boundary point k = (0, 0.5, 1)", "distance_to_the_next_valence_band_eV": 0.0}, "structure": {"cell": {"a": 3.701, "c": 20.581}, "sites": [["Ca", "6c", 0, 0, 0.2744], ["N", "3a", 0, 0, 0], ["Br", "3b", 0, 0, 0.5]], "relaxed_in": "r²SCAN", "starting_structure": "a calculated one from the Materials Project"}, "ground_state": {"method": "r²SCAN", "program": "dft", "energy_above_hull_meV_per_atom": 0, "magnetic_order": "none"}, "run_times": {"this_property": ["r²SCAN single point with band energies, 7 runs (4 atoms, 108 k-points): from 3 s (bands at 80 k-points) to 10 s (bands at 320 k-points) on 4 vCPUs (AMD EPYC), summing to 42 s.", "BoltzTraP2, band interpolation and Boltzmann transport (4 atoms, 3 bands, 616 irreducible k-points): 38 s on 4 vCPUs (Intel Xeon).", "Together these used 5.3 vCPU-minutes."]}}